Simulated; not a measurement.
{"formula": "Sr4FeNbO8", "space_group": "Cmmm", "property": "band gap and magnetic moments under pressure", "method": {"name": "r²SCAN+U (U = 2.5 eV on Fe), from cells of slightly less and more volume with the shape and atoms relaxed, at 0 K", "program": "dft", "known_error": "In our tests of r²SCAN on nine mostly stiff crystals without moments, the gap's dE/d ln V was on average 1.0 eV from the measured one and its dE/dP 7 meV per GPa, though a soft crystal's error per GPa can be many times that, and those tests say nothing of a magnet's slopes."}, "notes": ["The remaining notes are on the crystal's structure and ground state.", "In our tests on oxides, the gap in r²SCAN with a U missed measured ones by 0.5 eV on average, and was about as often too wide as too narrow.", "r²SCAN+U can choose the wrong magnetic order, or give one to a crystal that really has none."], "structure": {"cell": {"a": 5.593, "b": 12.662, "c": 5.589}, "sites": [["Sr", "4i", 0, 0.3525, 0], ["Sr", "4j", 0, 0.1448, 0.5], ["Fe", "2a", 0, 0, 0], ["Nb", "2c", 0.5, 0, 0.5], ["O", "4i", 0, 0.1617, 0], ["O", "4j", 0, 0.34, 0.5], ["O", "8o", 0.2521, 0, 0.2535]], "relaxed_in": "r²SCAN+U (U = 2.5 eV on Fe)", "starting_structure": "a guess, made by putting other elements into another crystal's structure, and relaxing or resizing it with learned potentials"}, "values": {"gap_slope_with_pressure_meV_per_GPa": -8.3, "gap_slope_with_log_volume_eV": 1.08, "least_direct_gap_slope_with_log_volume_eV": 1.11, "log_moment_slope_with_log_volume": 0.04, "hydrostatic_bulk_modulus_GPa": 131}, "ground_state": {"method": "r²SCAN+U", "program": "dft", "energy_above_hull_meV_per_atom": 0, "band_gap_eV": 2.12, "magnetic_order": "antiferromagnetic"}, "notes_on_the_results": {"notes": ["With 2% less and more volume (steps of 0.02 in ln V), and the shape and atoms relaxed, in the same magnetic order, the pressure changes by +2.75 and −2.50 GPa, which is a bulk modulus of 131 GPa. Each 1% of volume changes a by 0.35%, b by 0.29% and c by 0.36%.", "The r²SCAN+U gap changes by −24 meV when squeezed and by +19 meV when stretched, so dE/d ln V is 1.08 eV and dE/dP is −8.3 meV per GPa.", "The least direct gap changes by −24 meV when squeezed and by +20 meV when stretched, so its dE/d ln V is 1.11 eV and its dE/dP is −8.5 meV per GPa.", "The integral of the spin density's size, which is 0.36 μB per atom, changes by −0.08% when squeezed and by +0.08% when stretched, so d ln m/d ln V is 0.04."]}, "run_times": {"this_property": ["r²SCAN+U relaxation in a fixed cell, 6 runs (28 atoms, 135 k-points, spin-polarised): from 43 s (2 steps) to 74 s (4 steps) on 16 vCPUs (AMD EPYC), summing to 5.8 min.", "r²SCAN+U single point with band energies, 3 runs (28 atoms, 135 k-points, spin-polarised): from 34 s (bands at 38 k-points) to 40 s (bands at 42 k-points) on 16 vCPUs (AMD EPYC), summing to 1.8 min.", "Together these used 2.0 vCPU-hours."]}}